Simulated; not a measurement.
{"title": "Selective deposition: MoCl₅ [molybdenum pentachloride] on a layer of the inhibitor SiMe₂(nOct)(NMe₂) [(dimethylamino)dimethyl(octyl)silane] on amorphous Al₂O₃ with 7.2 OH per nm²", "layer": {"each_molecule_binds_by": "SiMe₂(nOct)(NMe₂) + H* → SiC₁₀H₂₃* + C₂H₇N", "molecules_in_the_full_cell": 3, "molecules_per_nm2": 2.7, "note": "The layer is taken as given here, whether or not it would form and last at a process's temperature."}, "notation": "A star marks what is bound to the surface, and an inhibitor's group is written as its formula in square brackets.", "series": [{"series": "Selective deposition: MoCl₅ [molybdenum pentachloride] on a layer of SiMe₂(nOct)(NMe₂) [(dimethylamino)dimethyl(octyl)silane] on each surface", "what_changes": "the surface"}, {"series": "Selective deposition: each precursor on a layer of SiMe₂(nOct)(NMe₂) [(dimethylamino)dimethyl(octyl)silane] on amorphous Al₂O₃ with 7.2 OH per nm²", "what_changes": "the precursor"}, {"series": "Selective deposition: MoCl₅ [molybdenum pentachloride] on a layer of each inhibitor on amorphous Al₂O₃ with 7.2 OH per nm²", "what_changes": "the inhibitor"}], "method": {"slab": "The slab was cut from a glass that the learned potential PET-MAD-S 1.6 quenched from the melt, and that r²SCAN+rVV10 relaxed to zero stress. Its lower part is held, and carries three split water molecules. That potential placed the water, and annealed the slab, and r²SCAN+rVV10 then chose among several forms. Learned potentials proposed the layer's packing. For this record DFT relaxed all but the 52 held atoms of the slab's 210 (Al₃₆Si₃C₃₀H₈₀O₆₁), in a periodic cell of 10.36 by 10.70 Å at 90° (1.11 nm²) that is 35 Å high. Those atoms and that height are the full layer's.", "dft": "Plane-wave PAW DFT, with a cutoff of 540 eV (around which the plane waves fade out), the Γ point alone, Gaussian smearing of 0.01 eV and a dipole correction. Each gas is one molecule in a box, at the same cutoff. Structures were converged on r²SCAN+rVV10's own forces, to 0.05 eV/Å, or at worst 0.1, unless a doubt says otherwise, by our optimiser, in which a learned potential only chooses the next point. Each energy is then a single point with a search for lower electronic states, magnetic ones included. The values in HSE06-D3(BJ), optB88-vdW and rev-vdW-DF2 are such single points on r²SCAN+rVV10's structures, and not those methods' own minima or saddles.", "search": "The structures were proposed by the potential PET-MAD (PET-MAD-S 1.6, learned from r²SCAN without spin), with D3(BJ) added. For binding, the whole precursor was dropped on the layer from up to 30 starts, and the lowest were briefly annealed with the layer. A reaction's own start counts as bound too, unless the potential's way in to it has a hump that would hinder it. A lower start behind such a hump is noted, or listed as a reaction if it binds by over 1.8 eV. Each search's energies count from the lowest, in DFT, of a few forms of the layer alone, among them any lower one that it had itself made. These reactions were searched, unless a note says otherwise: up to three sorts with the face itself, at the roomiest places that the layer leaves, and the likeliest of a few sorts of attack on the inhibitor. For each, the precursor was lowered into the layer from up to 30 starts, held with its bonds half made, and annealed. The lowest structures were climbed to saddles, or scanned along those bonds. Where the top was low, the precursor was also drawn back out by stages, to look for a higher point on its way in. DFT then converged the best path's top and its products, but didn't follow the path between them. A saddle has a negative curvature in DFT along the reacting bonds, and may have soft unstable motions besides. Where none was reached, the top is a structure that springs held, without the springs' energy, which can lie above or below the true saddle. Where the way in has a top too, the values are for the one whose free energy at 500 K is estimated to be higher, and each rate takes whichever is higher by its own method and temperature. A second learned potential also annealed some of the best structures, and its structure is used where DFT found that clearly lower. A lower pose or path, or another reaction altogether, may exist.", "warnings": "The optimiser's points go through the program's interface for dynamics, which can warn of a trajectory's energy whenever the search jumps to an unrelated structure. A real change of electronic state at a given structure shows against its single point, and is then listed as a doubt.", "states": "All of these are r²SCAN+rVV10's, unless a key names another method. An atom's number is its place in the cell, and a bonded neighbour is any atom within about 1.3 times the sum of the covalent radii, which at a saddle can be a mere contact. Energies count from the surface before the step, with any arriving gas far away. Atoms' moments are Hirshfeld's. A slab's gap and edges are those of the whole thin slab at its k-points, surface states and underside included, so they aren't the material's own. The dipole is the whole cell's, and is positive where its positive end is on top. The room above a site is the mean distance to the inhibitors' nearest heavy atom from points 1.5, 3 and 4.5 Å above it, each counted up to 6 Å. Positions are those of the precursor and the atoms that hold it, with the vacuum along +z.", "rates": "Rates are by transition-state theory, from each named method's energies on r²SCAN+rVV10's structures, with a value for each temperature. The spread is the range of the methods' logarithms. rev-vdW-DF2 and optB88-vdW are close kin, so their agreement shows little. Gases are ideal, with their translation, rigid rotation, symmetry number and spin. Calculated vibrations are r²SCAN+rVV10's harmonic ones, of the whole molecule and of the surface's light atoms that it engages. A small imaginary one counts as real, and any under 50 cm⁻¹ is raised to that. Vibrations from the clean face are r²SCAN+rVV10's harmonic ones for the same sort of state without the inhibitor, so they leave out any entropy that crowding takes. Estimated vibrations come from a rule of ours, which turns a gas's rigid motions into soft vibrations and is fitted to calculated ones, so their prefactors are only typical ones. On 919 calculated states, most of them outside that fit, it misses the free energy's thermal part by 12% on average (about 13-fold in a rate at 280 °C), and by far more with bulky ligands, so it's shifted to match a like calculated state where there is one. Every site is taken to cover 0.2 nm², to match the calculated one, to ignore its neighbours and to trap each molecule that strikes it while it's empty. Desorption follows from that by detailed balance. “At once” marks a constant over kT/h, about 10¹³ s⁻¹, where this theory fails and no spread is given. A reaction's rate is how fast an unreacted site is converted for good, if that were its only reaction. A product can fall back until its by-product leaves, or until a further step uses it up, which is assumed to take a second. Only the time that a site spends unreacted is counted, so a rate can exceed that step's. The rate includes the wait for a molecule, so it can't exceed the collisions, and methods that all reach that limit may still differ on the barrier. Tunnelling, other conformers and a weakly bound molecule's free gliding are left out, so the spread isn't the whole error. These are single steps on an ideal face, and not rates of growth."}, "known_errors": ["This method's transition states missed our check against measurements: r²SCAN+rVV10 put 18 of 19, mostly of small molecules on silicon and metals, lower against the gas than experiments do, and was off by 0.38 eV on average (76% of their mean size, or 3.7 decades in a rate at 250 °C), and rev-vdW-DF2 by 0.30 eV (59%). A second check judged r²SCAN+rVV10's mean errors by pass marks that we fixed beforehand. Its measurements are mostly of small molecules, and its desorptions mostly of weakly bound ones, near 200 K. The 55 free-energy barriers to desorption from metals were 22% off, mostly too high, which passes, but is no better than guessing one value for all (rev-vdW-DF2 was 30% off, mostly too low, and misses). Without Au and Ag r²SCAN+rVV10's error is 32%, which would miss. The 31 on bare oxides and graphite were 18% off, which passes (rev-vdW-DF2 was 29% off, and misses). The 20 prefactors of desorption were 1.5 decades off, mostly too high, which only just passes, but is no better than guessing one value for all. The 16 free-energy barriers to a first reaction on metals were 26% off, mostly too low, which misses (rev-vdW-DF2 was 26% off, mostly too low, and misses). The 14 free-energy barriers to a layer's decomposition on metals were 51% off, mostly too high, which misses, and is no better than guessing one value for all (rev-vdW-DF2 was 50% off, and misses). The worst was four times too high, in a perfect layer that left its fragments no free site, and 3 more layers gave no value. The 10 chances that a precursor reacts at a collision were 4.2 decades off, too high in 8, which misses, and is no better than guessing one value for all (rev-vdW-DF2 was 4.0 decades off, too high in 8, and misses). About half of those references are our estimates from the dose that saturates a face, whereas the calculation is for its best site. The 12 chances that H₂ or CH₄ reacts at a collision with a metal were 1.6 decades off, too high in 12, which passes (rev-vdW-DF2 was 1.0 decades off, too high in 10, and passes). The 43 full layers' densities were 27% off, which misses. On metals the outcome was right for 42 of 43 molecules that react on heating, and 18 of 27 that leave whole, which misses. Another 5 of its slowest cases hadn't ended. No rate was checked for a precursor of Mo, Ru or Hf, on a native oxide, or for any precursor on a layer.", "The layer is one packing in a small periodic cell, on an ideal slab, and a missing molecule repeats in every cell. A real layer has a range of gaps, and boundaries and dirt, and can spread aside to make room. A co-reactant can also change it, as by hydrolysing a silane's remaining ligands. So these numbers don't say whether a real film grows. No barrier in a layer has been checked against a measurement.", "Forty cases on layers were searched again, from another seed and with twice the effort. In r²SCAN+rVV10, 76 bound states moved by 0.06 eV on average (5% of the binding), and three were lower by 0.2 to 0.9 eV. 126 reactions' tops moved by 0.15 eV (13% of their mean distance from the gas's level): 12 were lower by 0.2 to 1.3 eV, and 14 higher by 0.2 to 1.0. So the fastest rate at 250 °C moved over a hundredfold on 17 of 75 faces. Both searches share their potentials and their rules for sites, and can miss the same path.", "Outside the rates, energies are electronic ones, extrapolated to no smearing, with no zero-point, thermal or entropy terms and no spin–orbit coupling. They hold for this slab and coverage, and the slab's size wasn't varied for this case.", "These are calculated steps on ideal slabs, and no forecast of whether or where a film grows, even where the methods agree. A rule that we built on such steps called 22 of 50 published cases of selective deposition rightly (44%), where always saying “no selectivity” gets 25.", "The Al₂O₃ slab isn't in its lowest form. The values here count from the slab as it was prepared, unless they say otherwise."], "doubts": ["This is one patch of 1.1 nm² of one glass, whose sites differ from each other and from other patches'."], "on_the_layer_with_one_molecule_missing": {"doubts": ["Some of these results are doubtful; see the notes after them."], "the_layer_alone": {"room_above_the_roomiest_site_Å": 3.9, "gap_eV": {"r²SCAN+rVV10": 4.04, "HSE06-D3(BJ)": 4.89}, "band_edges_from_the_vacuum_eV": {"r²SCAN+rVV10": {"highest_filled": -6.15, "lowest_empty": -2.11}, "HSE06-D3(BJ)": {"highest_filled": -6.78, "lowest_empty": -1.88}}, "dipole_e_Å": -0.23}, "binding": {"doubts": ["Some of these results are doubtful; see the notes after them."], "value": {"quantity": "adsorption energy of the whole precursor, which is negative where it binds", "eV": {"r²SCAN+rVV10": -0.87, "HSE06-D3(BJ)": -1.0, "optB88-vdW": -0.99, "rev-vdW-DF2": -0.75}, "agreement": "The slab's 4 methods with dispersion agree on the sign, and span 0.25 eV, or 29% of r²SCAN+rVV10's value."}, "held_by": "hydrogen bonding of its Cl to the face's H", "shortest_distances_Å": {"its Cl to the face's H": 2.26}, "height_of_its_Mo_above_the_undisturbed_layer's_highest_heavy_atom_Å": -2.4, "bader_charge_of_the_bound_molecule_e": -0.07, "notes_on_the_results": {"doubts": ["The whole precursor also has a lower state between the inhibitors. In r²SCAN+rVV10 it lies at -1.41 eV from the gas, and a held structure on that way in at -0.45. The rates don't wait in it, and so may be too high where it's cool."]}}, "reactions": [{"sort": "scission of its Mo–Cl bond", "equation": "MoCl₅ → MoCl₄* + Cl*"}, {"sort": "exchange of its Cl with the face's O–H", "equation": "O–H* + MoCl₅ → O–MoCl₄* + HCl"}, {"sort": "an attack across the Si–O bond that anchors the inhibitor", "equation": "O–[C₁₀H₂₃Si]* + MoCl₅ → O–MoCl₄* + [C₁₀H₂₃Si]Cl"}], "rates": {"celsius": [250, 400, 550], "gas_pressure_Pa": 10, "log10_collisions_with_a_site_per_second": [4.1, 4.1, 4.0], "the_whole_molecule": {"vibrations": "estimated", "entropy_of_adsorption_J_per_mol_K_at_400_C_and_1_bar": -166, "desorption": {"log10_prefactor_per_second_at_400_C": 16.5, "arrhenius_activation_energy_eV_at_400_C": {"r²SCAN+rVV10": 0.72, "rev-vdW-DF2": 0.6, "optB88-vdW": 0.85, "HSE06-D3(BJ)": 0.85}, "log10_rate_constant_per_second": {"r²SCAN+rVV10": [9.6, 11.1, 12.1], "rev-vdW-DF2": [10.7, 12.0, 12.8], "optB88-vdW": [8.4, 10.2, 11.4], "HSE06-D3(BJ)": [8.3, 10.2, 11.3], "spread": [2.4, 1.8, 1.5]}}, "log10_share_of_sites_taken_if_it_did_not_react": {"r²SCAN+rVV10": [-5.4, -7.1, -8.1], "rev-vdW-DF2": [-6.5, -7.9, -8.8], "optB88-vdW": [-4.2, -6.1, -7.3], "HSE06-D3(BJ)": [-4.2, -6.1, -7.3], "spread": [2.3, 1.8, 1.5]}}, "reactions": [{"equation": "MoCl₅ → MoCl₄* + Cl*"}, {"equation": "O–H* + MoCl₅ → O–MoCl₄* + HCl"}, {"equation": "O–[C₁₀H₂₃Si]* + MoCl₅ → O–MoCl₄* + [C₁₀H₂₃Si]Cl, where the inhibitor's group is in square brackets", "vibrations": "calculated and estimated", "over_its_transition_state_from_the_bound_molecule": {"log10_prefactor_per_second_at_400_C": 11.3, "log10_rate_constant_per_second": {"r²SCAN+rVV10": [1.6, 3.7, 5.1], "rev-vdW-DF2": [1.7, 3.8, 5.2], "optB88-vdW": [1.4, 3.6, 5.0], "HSE06-D3(BJ)": [1.3, 3.5, 4.9], "spread": [0.4, 0.3, 0.3]}}, "log10_rate_per_site_per_second_if_it_were_the_only_reaction": {"r²SCAN+rVV10": [-3.9, -3.3, -3.0], "rev-vdW-DF2": [-4.8, -4.1, -3.6], "optB88-vdW": [-2.8, -2.5, -2.3], "HSE06-D3(BJ)": [-2.8, -2.5, -2.3], "spread": [2.0, 1.6, 1.3]}}]}, "notes_on_the_results": {"doubts": ["D3's coefficients for Mo switch near these structures, by a step of about 0.09 eV for each such atom, so HSE06-D3(BJ)'s values are less sure."]}}, "run_times": ["annealing of the layer with the learned potential PET-MAD and D3(BJ), 2 runs (177 to 210 atoms): 802 to 1,045 s each on 16 vCPUs (AMD EPYC, Intel Xeon).", "search for the precursor's poses on the layer with the learned potential PET-MAD and D3(BJ), 2 runs (183 to 216 atoms): 811 to 1,337 s each on 16 vCPUs (AMD EPYC, Intel Xeon).", "search for the precursor's reaction in the layer with the learned potential PET-MAD and D3(BJ), 6 runs (183 to 216 atoms): 3,485 to 6,298 s each on 16 vCPUs (AMD EPYC, Intel Xeon).", "r²SCAN+rVV10 relaxation of a molecule in the DFT code, with the learned potential PET-MAD choosing the steps, 2 runs (2 to 6 atoms): 15 to 104 s each on 8 vCPUs (AMD EPYC).", "r²SCAN+rVV10 single point of a molecule in the DFT code, with a search for lower electronic states, 2 runs (2 to 6 atoms): 16 to 59 s each on 8 vCPUs (AMD EPYC).", "r²SCAN+rVV10 relaxation, with the learned potential PET-MAD choosing the steps, 27 runs (148 to 216 atoms): 45 to 1,358 s each on 16 vCPUs (AMD EPYC, Intel Xeon).", "anneals by molecular dynamics, and relaxations with a learned potential, and not DFT, 8 runs (183 to 216 atoms): 150 to 239 s each on one shared H100.", "r²SCAN+rVV10 single point, with a search for lower electronic states, 20 runs (148 to 216 atoms): 45 to 822 s each on 16 vCPUs (AMD EPYC, Intel Xeon).", "r²SCAN+rVV10 held relaxation, with the learned potential PET-MAD choosing the steps, 4 runs (183 to 216 atoms): 190 to 373 s each on 16 vCPUs (AMD EPYC).", "r²SCAN+rVV10 search for a saddle in the DFT code, with the learned potential PET-MAD choosing the steps, 8 runs (183 to 216 atoms): 256 to 1,955 s each on 16 vCPUs (AMD EPYC, Intel Xeon).", "r²SCAN+rVV10 relaxation of a molecule in the DFT code, with the learned potential PET-MAD choosing the steps, 2 runs (35 atoms): 61 to 114 s each on 16 vCPUs (Intel Xeon).", "r²SCAN+rVV10 single point of a molecule in the DFT code, with a search for lower electronic states, 2 runs (35 atoms): 49 to 125 s each on 16 vCPUs (AMD EPYC, Intel Xeon).", "rev-vdW-DF2 single point, with a search for lower electronic states, 2 runs (177 to 210 atoms): 64 to 65 s each on 16 vCPUs (AMD EPYC, Intel Xeon).", "optB88-vdW single point, with a search for lower electronic states, 2 runs (177 to 210 atoms): 36 to 86 s each on 16 vCPUs (AMD EPYC).", "HSE06-D3(BJ) single point, with a search for lower electronic states, 2 runs (177 to 210 atoms): 201 to 275 s each on 16 vCPUs (AMD EPYC, Intel Xeon).", "rev-vdW-DF2 single point of a molecule in the DFT code, with a search for lower electronic states, 2 runs (2 to 6 atoms): 15 to 35 s each on 8 vCPUs (AMD EPYC).", "optB88-vdW single point of a molecule in the DFT code, with a search for lower electronic states, 2 runs (2 to 6 atoms): 11 to 36 s each on 8 vCPUs (AMD EPYC).", "HSE06-D3(BJ) single point of a molecule in the DFT code, with a search for lower electronic states (6 atoms): 16 s on one H200.", "HSE06-D3(BJ) single point of a molecule in the DFT code, with a search for lower electronic states (2 atoms): 14 s on 8 vCPUs (AMD EPYC).", "rev-vdW-DF2 single point of a molecule in the DFT code, with a search for lower electronic states, 2 runs (35 atoms): 38 to 84 s each on 16 vCPUs (AMD EPYC, Intel Xeon).", "optB88-vdW single point of a molecule in the DFT code, with a search for lower electronic states, 2 runs (35 atoms): 43 to 54 s each on 16 vCPUs (AMD EPYC).", "HSE06-D3(BJ) single point of a molecule in the DFT code, with a search for lower electronic states, 2 runs (35 atoms): 44 to 48 s each on 16 vCPUs (AMD EPYC).", "rev-vdW-DF2 single points on 6 structures in the DFT code, with a search for lower electronic states (216 atoms): 2,419 s on 16 vCPUs (Intel Xeon).", "optB88-vdW single points on 6 structures in the DFT code, with a search for lower electronic states (216 atoms): 678 s on 16 vCPUs (AMD EPYC).", "HSE06-D3(BJ) single points on 6 structures in the DFT code, with a search for lower electronic states (216 atoms): 2,803 s on 16 vCPUs (AMD EPYC).", "r²SCAN+rVV10 force constants by finite differences in the DFT code, 7 runs (177 to 216 atoms): 306 to 5,136 s each on 16 vCPUs (AMD EPYC, Intel Xeon).", "r²SCAN+rVV10 force constants by finite differences in the DFT code (6 atoms): 446 s on 8 vCPUs (AMD EPYC).", "rev-vdW-DF2 single points on 12 structures in the DFT code, with a search for lower electronic states (183 atoms): 1,464 s on 16 vCPUs (Intel Xeon).", "optB88-vdW single points on 12 structures in the DFT code, with a search for lower electronic states (183 atoms): 878 s on 16 vCPUs (AMD EPYC).", "HSE06-D3(BJ) single points on 12 structures in the DFT code, with a search for lower electronic states (183 atoms): 5,092 s on 16 vCPUs (AMD EPYC)."]}